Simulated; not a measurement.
{"molecule": "Sc(NMe2)2(OH)", "what": "How bis(dimethylamido)(hydroxo)scandium ionises, takes up an electron and breaks into ions, in the gas", "formula": "C4H13N2OSc", "ligands": {"NMe2": "dimethylamido", "OH": "hydroxo"}, "about": "Each species is calculated as one molecule in vacuum, in its lowest form found. Molecules are chosen to fill series, and some have never been made.", "series": ["The ions of M(NMe2)2(OH), in the gas", "The ions of Sc(OH)X2, in the gas", "The ions of Sc(NMe2)2X, in the gas", "The ions of Sc(NMe2)₃₋ₙ(OH)ₙ, in the gas", "Ions by the loss of NMe2 from M(NMe2)2(OH), in the gas", "Ions by the loss of X from Sc(OH)X2, in the gas", "Ions by the loss of NMe2 from Sc(NMe2)2X, in the gas", "Ions by the loss of OH from M(NMe2)2(OH), in the gas", "Ions by the loss of OH from Sc(OH)X2, in the gas", "Ions by the loss of X from Sc(NMe2)2X, in the gas"], "method": {"program": "PySCF 2.15.1, with density fitting. Our own code converges most of its orbitals, by direct minimisation, moves the atoms, and does some of its sums in a faster order.", "structures": "Relaxed in ωB97X-D3(BJ) and def2-TZVP (def2-SVP on C and H past 12 atoms), with core potentials beyond Kr, and with diffuse s and p functions for an anion. Differences of its forces gave the harmonic vibrations. Hirshfeld's charges and spins rest on spherical, spin-restricted Hartree–Fock atoms in their ground configurations, with fractional fillings.", "search": "A neutral's shapes, conformers and spins were searched with the learned potential OrbMol-v2, and then with DFT. Each ion was relaxed in its likely spins, first in def2-SVP, from the neutral's structure, from forms that the potential proposed and, with up to 8 atoms, from stretched and bent ones. NMe2⁺ also started with a hydrogen moved on to the radical's N, O or S. An ion is given in the lowest form that any start reached, even if its bonds changed. Other isomers weren't searched for, and may lie lower.", "energies": "Differences of single points on those structures, with all electrons and scalar relativity (X2C), in x2c-TZVPPall with diffuse s, p and d functions (on H, x2c-TZVPall with a diffuse s). Each electronic state is the lowest found in ωB97X-D3(BJ), and the other methods start from it. Open shells are unrestricted, and so is a singlet where that was found to lower it. The main method is ωB97M-V, whose VV10 term is added after convergence, and B2GP-PLYP is a double hybrid. Each species has the spin that is lowest in ωB97M-V, unless all three other functionals put another lower. PBE0, and r²SCAN more so, tend to spread a hole or an extra electron too widely, which makes such ions too stable. An anion counts only if it holds its electron, in ωB97M-V and at its own structure, since the energy of one that doesn't depends on the basis.", "CCSD(T)": "On BHandHLYP's determinant of the same state, in x2c-QZVPPall with diffuse s to f functions (on H, x2c-TZVPPall with diffuse s and p). The empty orbitals are cut to the natural ones with fillings over about 10⁻⁴, and MP2 adds the rest. The valence is correlated, with the outer core of groups 1 to 12 and the filled d shell of groups 13 and 14. It isn't extrapolated to a complete basis.", "shared_terms": "Every method's value includes the same spin–orbit shift, from two-component X2C with Boettger's screening, in a split-valence basis, with 30% exact and 70% non-collinear Slater exchange, whose spin part is scaled where a transition metal's spin would otherwise change. In tests that scaling itself lowered a state by up to 0.14 eV (2% of an ionisation energy), and which states had it isn't recorded. The shift can also miss much of a degenerate level's lowering, which matters most in small radicals of heavy metals. Adiabatic values and thresholds are for 0 K, with the same unscaled zero-point energies. Vertical ones have none. An affinity is positive where the anion lies below the neutral.", "neutrals_whose_search_was_refined_in_PBE0-D3(BJ)_in_dft": ["Sc(NMe2)2(OH)", "NMe2", "Sc(NMe2)2", "OH"]}, "checks_against_measurements": ["On 24 measured vertical ionisation energies of transition metals' compounds (d⁰ and d¹⁰ halides and oxides, metallocenes and two carbonyls), ωB97M-V is off by a mean of 0.22 eV (2.3%), which passes the limit of 5% that was set beforehand, as do its trends. It had no case like this one, so this counts as unchecked.", "On 23 measured adiabatic ionisation energies of transition metals' compounds (small oxides, carbonyls, Cp compounds and three monofluorides), ωB97M-V is off by a mean of 0.22 eV (2.9%), which passes the limit of 5% that was set beforehand, as do its trends. It had no case like this one, so this counts as unchecked.", "On 36 measured adiabatic electron affinities of transition metals' compounds (mostly oxides and carbonyls, with only two halides), ωB97M-V is off by a mean of 0.20 eV (9.8%), which passes the limit of 12% that was set beforehand, as do its trends. It had no case like this one, so this counts as unchecked.", "On 14 measured vertical detachment energies (two thirds of them of metal halides' closed-shell anions), ωB97M-V is off by a mean of 0.13 eV (2.7%), but that is too few to judge. It gave no value for 1 more. Its mean signed error is -2.0%, and its largest is 0.22 eV. Its differences between related molecules are 17% off, and 5 of the 5 that are clearly not zero have the right sign. The other methods' mean errors are PBE0-D3(BJ) 11.1% on 14, r²SCAN-D4 15.0% on 14, B2GP-PLYP-D3(BJ) 5.4% on 14, CCSD(T) 1.2% on 14.", "On 16 measured thresholds of dissociative ionisation (of halomethanes, three hydrides and three carbonyls), ωB97M-V is off by a mean of 0.25 eV (2.1%), which passes the limit of 3% that was set beforehand, as do its trends. It had no case like this one, so this counts as unchecked.", "Vertical affinities and the other thresholds have no check of their own."], "check_of_the_search": "120 of these molecules, of up to 25 atoms, were drawn at random and calculated again from other starts, with twice the search. Of 63 main-group ones, 59 kept their ionisation energies and adiabatic affinity within 0.05 eV (about 0.5% of an ionisation energy), and in 1 a value changed by over 0.2 eV or only one search found the ion. Of 57 with a transition metal, 54 kept their ionisation energies and adiabatic affinity within 0.05 eV (about 0.5% of an ionisation energy), and in none a value changed by over 0.2 eV or only one search found the ion.", "check_in_a_second_code": "Psi4 1.11 repeated ωB97M-V's single points for 56 small molecules drawn at random, from its own first guess and with no search for the electronic state. Of 99 adiabatic ionisation energies and affinities, 88 agree within 0.02 eV (about 0.2% of an ionisation energy, or 1% of an affinity), and 9 differ by over 0.1 eV. In 8 of those Psi4's total energies are the higher, as they would be if it stopped in a higher state. The median difference is 0.3 meV. ", "ionisation": {"vertical_ionisation_energy": {"eV": {"ωB97M-V": 7.73, "PBE0-D3(BJ)": 7.32, "r²SCAN-D4": 7.07, "B2GP-PLYP-D3(BJ)": 7.73, "CCSD(T)": 7.82}, "agreement": "They agree on its sign, and span 0.75 eV (10% of ωB97M-V's).", "of_which_eV": {"spin–orbit": 0.0}}, "adiabatic_ionisation_energy": {"eV": {"ωB97M-V": 7.15, "PBE0-D3(BJ)": 7.03, "r²SCAN-D4": 6.93, "B2GP-PLYP-D3(BJ)": 7.17, "CCSD(T)": 7.27}, "agreement": "They agree on its sign, and span 0.34 eV (5% of ωB97M-V's).", "of_which_eV": {"zero-point": -0.01, "spin–orbit": 0.0}}, "the_ion's_relaxation_from_the_neutral's_structure_in_ωB97M-V_eV": -0.56, "the_orbital_that_is_emptied_in_ωB97M-V": {"percent_on": {"N 2p": 71, "H 1s": 18, "Sc 3d": 6}, "rms_radius_Å": 1.6, "without_that_electron_it_is_a": "doublet"}}, "attachment": {"adiabatic_electron_affinity": {"eV": {"ωB97M-V": 0.13, "PBE0-D3(BJ)": 0.3, "r²SCAN-D4": 0.36, "B2GP-PLYP-D3(BJ)": 0.2, "CCSD(T)": 0.28}, "agreement": "They agree on its sign, and span 0.23 eV (177% of ωB97M-V's).", "of_which_eV": {"zero-point": 0.08, "spin–orbit": 0.0}}, "anion's_vertical_detachment_energy": {"eV": {"ωB97M-V": 0.42, "PBE0-D3(BJ)": 0.57, "r²SCAN-D4": 0.57, "B2GP-PLYP-D3(BJ)": 0.5, "CCSD(T)": 0.57}, "agreement": "They agree on its sign, and span 0.15 eV (36% of ωB97M-V's).", "of_which_eV": {"spin–orbit": 0.0}}, "the_extra_electron's_orbital_in_the_relaxed_anion_in_ωB97M-V": {"percent_on": {"Sc 4s": 37, "Sc 3d": 28, "beyond the free atoms' filled and partly filled shells": 30}, "rms_radius_Å": 2.7, "without_that_electron_it_is_a": "singlet"}, "notes": ["At the neutral's structure, Sc(NMe2)2(OH)⁻ isn't bound in these calculations, so no vertical affinity is given."]}, "breaking": {"a_threshold_is": "The least energy that an electron has to bring, for two parts at rest in their lowest forms. An ion can appear later than that, since no barrier or rate of breaking is calculated, and attachment happens only at the molecule's resonances, which aren't calculated either. A negative threshold means that the step gives out energy. To break a bond into neutrals or an ion pair, an electron usually has to excite the molecule first, which can take several eV more than the energy given. Only the breaks that are listed were calculated, and another, such as one within a ligand or the loss of H2 or HX, may need less.", "breaks": [{"parts": [{"species": "Sc(NMe2)(OH)", "name": "(dimethylamido)(hydroxo)scandium", "spins": {"Sc(NMe2)(OH)": "doublet", "Sc(NMe2)(OH)⁺": "singlet", "Sc(NMe2)(OH)⁻": "singlet"}, "in_ωB97M-V_eV": {"adiabatic ionisation energy": 5.52, "adiabatic electron affinity": 0.65}}, {"species": "NMe2", "name": "dimethylaminyl radical", "spins": {"NMe2": "doublet", "NMe2⁺": "singlet", "NMe2⁻": "singlet"}, "in_ωB97M-V_eV": {"adiabatic ionisation energy, to NMe2⁺ (rearranged)": 5.76, "adiabatic electron affinity": 0.47}, "notes": ["NMe2⁺ has 1 stretched or broken C–H bond (1.97 Å) and 1 new N–H contact at a bonding distance (1.02 Å).", "In the search's def2-SVP, the lowest form with the neutral's bonds is a triplet 3.2 eV higher, which may not be a minimum."]}], "thresholds": [{"bond dissociation energy at 0 K": "Sc(NMe2)2(OH) → Sc(NMe2)(OH) + NMe2", "eV": {"ωB97M-V": 3.73, "PBE0-D3(BJ)": 3.57, "r²SCAN-D4": 3.51, "B2GP-PLYP-D3(BJ)": 3.78, "CCSD(T)": 3.87}, "agreement": "They agree on its sign, and span 0.36 eV (10% of ωB97M-V's).", "of_which_eV": {"zero-point": -0.11, "spin–orbit": 0.0}}, {"dissociative ionisation": "e⁻ + Sc(NMe2)2(OH) → Sc(NMe2)(OH)⁺ + NMe2 + 2 e⁻", "eV": {"ωB97M-V": 9.25, "PBE0-D3(BJ)": 9.12, "r²SCAN-D4": 8.97, "B2GP-PLYP-D3(BJ)": 9.35, "CCSD(T)": 9.49}, "agreement": "They agree on its sign, and span 0.52 eV (6% of ωB97M-V's).", "of_which_eV": {"zero-point": -0.06, "spin–orbit": 0.0}, "dissociation_energy_of_Sc(NMe2)2(OH)⁺_into_these_in_ωB97M-V_eV": 2.1}, {"dissociative ionisation": "e⁻ + Sc(NMe2)2(OH) → Sc(NMe2)(OH) + NMe2⁺ (rearranged) + 2 e⁻", "eV": {"ωB97M-V": 9.49, "PBE0-D3(BJ)": 9.46, "r²SCAN-D4": 9.5, "B2GP-PLYP-D3(BJ)": 9.51, "CCSD(T)": 9.6}, "agreement": "They agree on its sign, and span 0.14 eV (1% of ωB97M-V's).", "of_which_eV": {"zero-point": 0.04, "spin–orbit": 0.0}, "dissociation_energy_of_Sc(NMe2)2(OH)⁺_into_these_in_ωB97M-V_eV": 2.33}, {"dissociative attachment": "e⁻ + Sc(NMe2)2(OH) → Sc(NMe2)(OH)⁻ + NMe2", "eV": {"ωB97M-V": 3.08, "PBE0-D3(BJ)": 3.01, "r²SCAN-D4": 3.02, "B2GP-PLYP-D3(BJ)": 3.15, "CCSD(T)": 3.05}, "agreement": "They agree on its sign, and span 0.14 eV (5% of ωB97M-V's).", "of_which_eV": {"zero-point": -0.14, "spin–orbit": 0.0}, "dissociation_energy_of_Sc(NMe2)2(OH)⁻_into_these_in_ωB97M-V_eV": 3.21}, {"dissociative attachment": "e⁻ + Sc(NMe2)2(OH) → Sc(NMe2)(OH) + NMe2⁻", "eV": {"ωB97M-V": 3.26, "PBE0-D3(BJ)": 3.17, "r²SCAN-D4": 3.11, "B2GP-PLYP-D3(BJ)": 3.32, "CCSD(T)": 3.36}, "agreement": "They agree on its sign, and span 0.25 eV (8% of ωB97M-V's).", "of_which_eV": {"zero-point": -0.18, "spin–orbit": 0.0}, "dissociation_energy_of_Sc(NMe2)2(OH)⁻_into_these_in_ωB97M-V_eV": 3.4}, {"ion pair": "e⁻ + Sc(NMe2)2(OH) → Sc(NMe2)(OH)⁺ + NMe2⁻ + e⁻", "eV": {"ωB97M-V": 8.78, "PBE0-D3(BJ)": 8.73, "r²SCAN-D4": 8.57, "B2GP-PLYP-D3(BJ)": 8.89, "CCSD(T)": 8.98}, "agreement": "They agree on its sign, and span 0.41 eV (5% of ωB97M-V's).", "of_which_eV": {"zero-point": -0.14, "spin–orbit": 0.0}}]}, {"parts": [{"species": "Sc(NMe2)2", "name": "bis(dimethylamido)scandium", "spins": {"Sc(NMe2)2": "doublet", "Sc(NMe2)2⁺": "singlet", "Sc(NMe2)2⁻": "singlet"}, "in_ωB97M-V_eV": {"adiabatic ionisation energy": 5.26, "adiabatic electron affinity": 0.62}}, {"species": "OH", "name": "hydroxyl radical", "spins": {"OH": "doublet", "OH⁺": "triplet", "OH⁻": "singlet"}, "in_ωB97M-V_eV": {"adiabatic ionisation energy": 12.98, "adiabatic electron affinity": 1.7}}], "thresholds": [{"bond dissociation energy at 0 K": "Sc(NMe2)2(OH) → Sc(NMe2)2 + OH", "eV": {"ωB97M-V": 5.6, "PBE0-D3(BJ)": 5.36, "r²SCAN-D4": 5.4, "B2GP-PLYP-D3(BJ)": 5.59, "CCSD(T)": 5.65}, "agreement": "They agree on its sign, and span 0.29 eV (5% of ωB97M-V's).", "of_which_eV": {"zero-point": -0.11, "spin–orbit": 0.0}}, {"dissociative ionisation": "e⁻ + Sc(NMe2)2(OH) → Sc(NMe2)2⁺ + OH + 2 e⁻", "eV": {"ωB97M-V": 10.86, "PBE0-D3(BJ)": 10.66, "r²SCAN-D4": 10.62, "B2GP-PLYP-D3(BJ)": 10.89, "CCSD(T)": 11.03}, "agreement": "They agree on its sign, and span 0.41 eV (4% of ωB97M-V's).", "of_which_eV": {"zero-point": -0.09, "spin–orbit": 0.0}, "dissociation_energy_of_Sc(NMe2)2(OH)⁺_into_these_in_ωB97M-V_eV": 3.71}, {"dissociative ionisation": "e⁻ + Sc(NMe2)2(OH) → Sc(NMe2)2 + OH⁺ + 2 e⁻", "eV": {"ωB97M-V": 18.58, "PBE0-D3(BJ)": 18.31, "r²SCAN-D4": 18.4, "B2GP-PLYP-D3(BJ)": 18.52, "CCSD(T)": 18.57}, "agreement": "They agree on its sign, and span 0.27 eV (1% of ωB97M-V's).", "of_which_eV": {"zero-point": -0.15, "spin–orbit": 0.0}, "dissociation_energy_of_Sc(NMe2)2(OH)⁺_into_these_in_ωB97M-V_eV": 11.42}, {"dissociative attachment": "e⁻ + Sc(NMe2)2(OH) → Sc(NMe2)2⁻ + OH", "eV": {"ωB97M-V": 4.98, "PBE0-D3(BJ)": 4.87, "r²SCAN-D4": 4.97, "B2GP-PLYP-D3(BJ)": 5.02, "CCSD(T)": 4.85}, "agreement": "They agree on its sign, and span 0.17 eV (3% of ωB97M-V's).", "of_which_eV": {"zero-point": -0.15, "spin–orbit": 0.0}, "dissociation_energy_of_Sc(NMe2)2(OH)⁻_into_these_in_ωB97M-V_eV": 5.11}, {"dissociative attachment": "e⁻ + Sc(NMe2)2(OH) → Sc(NMe2)2 + OH⁻", "eV": {"ωB97M-V": 3.89, "PBE0-D3(BJ)": 3.78, "r²SCAN-D4": 3.79, "B2GP-PLYP-D3(BJ)": 3.85, "CCSD(T)": 3.87}, "agreement": "They agree on its sign, and span 0.11 eV (3% of ωB97M-V's).", "of_which_eV": {"zero-point": -0.11, "spin–orbit": 0.0}, "dissociation_energy_of_Sc(NMe2)2(OH)⁻_into_these_in_ωB97M-V_eV": 4.03}, {"ion pair": "e⁻ + Sc(NMe2)2(OH) → Sc(NMe2)2⁺ + OH⁻ + e⁻", "eV": {"ωB97M-V": 9.15, "PBE0-D3(BJ)": 9.08, "r²SCAN-D4": 9.01, "B2GP-PLYP-D3(BJ)": 9.15, "CCSD(T)": 9.25}, "agreement": "They agree on its sign, and span 0.24 eV (3% of ωB97M-V's).", "of_which_eV": {"zero-point": -0.08, "spin–orbit": 0.0}}]}], "notes": ["In ωB97M-V the lowest dissociative ionisation here is e⁻ + Sc(NMe2)2(OH) → Sc(NMe2)(OH)⁺ + NMe2 + 2 e⁻, at 9.25 eV. It's the lowest in the other methods too.", "In ωB97M-V the lowest dissociative attachment here is e⁻ + Sc(NMe2)2(OH) → Sc(NMe2)(OH)⁻ + NMe2, at 3.08 eV. It's the lowest in the other methods too."]}, "structures": [{"species": "Sc(NMe2)2(OH)", "spin": "singlet", "in_ωB97X-D3(BJ)": {"parts": [{"part": "Sc", "count": 1, "Hirshfeld_charge_e": 0.73}, {"part": "NMe2", "count": 2, "distances_Å": {"Sc–N": 1.996}, "Hirshfeld_charge_e": -0.22}, {"part": "OH", "count": 1, "distances_Å": {"Sc–O": 1.89}, "Hirshfeld_charge_e": -0.29}], "angles_degrees": {"N–Sc–N": [122], "N–Sc–O": [119]}, "zero_point_energy_eV": 4.775, "atoms_Å": "Sc 0.000 0.000 0.000; C -1.874 -2.321 -0.900; N -0.808 -1.385 -1.188; C -0.313 -1.545 -2.545; H -1.543 -3.375 -1.004; H -2.242 -2.195 0.132; H -2.742 -2.187 -1.577; H 0.499 -0.826 -2.749; H -1.107 -1.374 -3.300; H 0.090 -2.562 -2.723; C -0.009 1.342 2.673; N -0.637 0.310 1.866; C -1.691 -0.365 2.593; H 0.449 0.928 3.595; H -0.734 2.119 2.992; H 0.790 1.848 2.104; H -2.492 0.334 2.909; H -2.162 -1.145 1.973; H -1.312 -0.859 3.512; O 1.416 1.064 -0.661; H 2.127 1.593 -1.013"}}, {"species": "Sc(NMe2)2(OH)⁺", "spin": "doublet", "⟨S²⟩_in_ωB97M-V": 0.75, "starts_relaxed": {"by the learned potential": 30, "by DFT": 2}, "in_ωB97X-D3(BJ)": {"parts": [{"part": "Sc", "count": 1, "Hirshfeld_charge_e": 0.83, "Hirshfeld_spin": 0.04}, {"part": "NMe2", "count": 1, "distances_Å": {"Sc–N": 1.914}, "Hirshfeld_charge_e": -0.02, "Hirshfeld_spin": 0.0}, {"part": "NMe2", "count": 1, "distances_Å": {"Sc–N": 2.249}, "Hirshfeld_charge_e": 0.4, "Hirshfeld_spin": 0.96}, {"part": "OH", "count": 1, "distances_Å": {"Sc–O": 1.835}, "Hirshfeld_charge_e": -0.21, "Hirshfeld_spin": 0.0}], "angles_degrees": {"N–Sc–N": [115], "N–Sc–O": [108, 121]}, "zero_point_energy_eV": 4.762, "atoms_Å": "Sc 0.000 0.000 0.000; C -1.789 -1.872 -0.680; N -0.393 -1.595 -0.983; C 0.209 -2.520 -1.926; H -1.937 -2.838 -0.162; H -2.212 -1.091 0.002; H -2.428 -1.862 -1.581; H 1.253 -2.233 -2.116; H -0.331 -2.518 -2.889; H 0.201 -3.553 -1.533; C 0.100 0.908 3.076; N -0.373 -0.146 2.213; C -0.942 -1.279 2.894; H 0.972 0.539 3.649; H -0.674 1.186 3.814; H 0.411 1.788 2.497; H -1.905 -0.981 3.353; H -1.119 -2.110 2.199; H -0.285 -1.610 3.718; O 1.565 0.920 -0.266; H 2.411 1.266 -0.559"}}, {"species": "Sc(NMe2)2(OH)⁻", "spin": "doublet", "⟨S²⟩_in_ωB97M-V": 0.75, "starts_relaxed": {"by the learned potential": 30, "by DFT": 3}, "in_ωB97X-D3(BJ)": {"parts": [{"part": "Sc", "count": 1, "Hirshfeld_charge_e": 0.13, "Hirshfeld_spin": 0.87}, {"part": "NMe2", "count": 2, "distances_Å": {"Sc–N": 2.039}, "Hirshfeld_charge_e": -0.38, "Hirshfeld_spin": 0.05}, {"part": "OH", "count": 1, "distances_Å": {"Sc–O": 1.937}, "Hirshfeld_charge_e": -0.35, "Hirshfeld_spin": 0.02}], "angles_degrees": {"N–Sc–N": [110], "N–Sc–O": [111, 114]}, "zero_point_energy_eV": 4.697, "atoms_Å": "Sc 0.000 0.000 0.000; C -1.960 -2.188 -0.798; N -1.201 -1.058 -1.263; C -1.430 -0.785 -2.657; H -1.727 -3.124 -1.355; H -1.745 -2.392 0.267; H -3.063 -2.035 -0.886; H -0.836 0.087 -2.978; H -2.500 -0.560 -2.879; H -1.149 -1.641 -3.314; C -0.502 1.570 2.539; N -1.081 0.618 1.627; C -2.448 0.330 1.960; H -0.480 1.203 3.592; H -1.051 2.541 2.554; H 0.543 1.795 2.259; H -3.090 1.243 1.961; H -2.888 -0.372 1.231; H -2.560 -0.128 2.971; O 0.919 1.425 -0.936; H 1.733 1.926 -0.969"}}], "run_times": ["ωB97X-D3(BJ) relaxations of a neutral species, with its vibrations, and its single points in four functionals and with spin–orbit coupling, and its ions at that structure, its Hartree–Fock orbitals and its dipole in small fields, in PySCF, 2 runs (19 to 21 atoms): 1,132 to 1,555 s each on 8 vCPUs (AMD EPYC).", "CCSD(T) in a quadruple-zeta basis, in PySCF, 10 runs (19 to 21 atoms): 1,448 to 15,082 s each on 32 vCPUs (AMD EPYC, Intel Xeon).", "search over the ions' shapes, conformers and spins, with the learned potential OrbMol-v2, 4 runs (9 to 21 atoms): 63 to 137 s each on 4 vCPUs (AMD EPYC).", "ωB97X-D3(BJ) relaxations of a cation, with its vibrations, and its single points in four functionals and with spin–orbit coupling, in PySCF, 2 runs (19 to 21 atoms): 589 to 1,881 s each on 8 vCPUs (AMD EPYC, Intel Xeon).", "ωB97X-D3(BJ) relaxations of an anion, with its vibrations, and its single points in four functionals and with spin–orbit coupling, in PySCF, 2 runs (19 to 21 atoms): 1,490 to 1,907 s each on 8 vCPUs (AMD EPYC).", "CCSD(T) in a quadruple-zeta basis, in PySCF, with no result as it ran out of memory: 7,825 s on 32 vCPUs (AMD EPYC).", "CCSD(T) in a quadruple-zeta basis, in PySCF (21 atoms): 14,536 s on 60 vCPUs (AMD EPYC).", "search over shapes, conformers and spins, with the learned potential OrbMol-v2 (12 atoms): 39 s on 4 vCPUs (AMD EPYC).", "ωB97X-D3(BJ) relaxations of a neutral species, with its vibrations, and its single points in four functionals and with spin–orbit coupling, and its ions at that structure, its Hartree–Fock orbitals and its dipole in small fields, in PySCF, 3 runs (2 to 12 atoms): 21 to 1,446 s each on 4 vCPUs (AMD EPYC).", "CCSD(T) in a quadruple-zeta basis, in PySCF, 6 runs (12 atoms): 207 to 1,432 s each on 16 vCPUs (AMD EPYC, Intel Xeon).", "ωB97X-D3(BJ) relaxations of a cation, with its vibrations, and its single points in four functionals and with spin–orbit coupling, in PySCF, 3 runs (2 to 12 atoms): 16 to 832 s each on 4 vCPUs (AMD EPYC, Intel Xeon).", "ωB97X-D3(BJ) relaxations of an anion, with its vibrations, and its single points in four functionals and with spin–orbit coupling, in PySCF, 3 runs (2 to 12 atoms): 16 to 1,744 s each on 4 vCPUs (AMD EPYC).", "CCSD(T) in a quadruple-zeta basis, in PySCF, 6 runs (2 to 9 atoms): 8 to 250 s each on 4 vCPUs (AMD EPYC, Intel Xeon)."]}